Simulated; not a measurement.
{"formula": "RbCuC2", "space_group": "P4_2/mmc", "property": "Seebeck coefficient against doping and temperature", "of": {"carriers": "electrons"}, "method": {"name": "Boltzmann equation at a constant relaxation time, on HSE06's bands with spin–orbit coupling, as our own script fitted them to its levels and r²SCAN's", "program": "The DFT code and BoltzTraP2 26.3.1", "known_error": "In our only tests with gaps over 1 eV in r²SCAN, on three oxides and TiCoSb, whose gaps reach 2.2 eV, it fell short of all 14 measured coefficients, typically by a third. Our checks add no k-points between the lines that a note describes, so a value can occasionally be off by several times what they show, above all where many bands cross near an edge, as in a supercell."}, "notes": ["Each mass is that of one parabolic band with as many electrons and the same conductivity or Seebeck coefficient.", "The values without an axis are for grains of all orientations side by side.", "While one sign of carrier conducts, the coefficient depends on how the relaxation time changes with energy, and not on its length. The second set of values has scattering in proportion to the density of states, which in doped crystals missed measurements by more, nearly always falling short, and sometimes had the wrong sign.", "Doping only moves the Fermi level in the static crystal's bands, which is crude at 10²¹ per cm³. Phonon drag and polarons are left out, and whether the crystal can be so doped or so heated isn't calculated.", "The remaining notes are on the crystal's structure and ground state.", "In an intermetallic compound, boride, carbide or silicide of a transition metal, the gap in r²SCAN can be too wide as well as too narrow."], "structure": {"cell": {"a": 4.892, "c": 8.334}, "sites": [["Rb", "2e", 0, 0, 0.25], ["Cu", "2b", 0.5, 0.5, 0], ["C", "4k", 0.1274, 0.5, 0.5]], "relaxed_in": "r²SCAN", "starting_structure": "a measured one from the Crystallography Open Database"}, "values": {"net_doping_per_cm3": [1e+18, 1e+19, 1e+20, 1e+21], "seebeck_coefficient_microvolt_per_K": {"300 K": [-396, -206, -88, -45], "600 K": [-530, -338, -190, -83], "900 K": [-631, -435, -258, -112]}, "seebeck_coefficient_with_scattering_by_density_of_states_microvolt_per_K": {"300 K": [-346, -160, -11, -39], "600 K": [-434, -240, -69, -58], "900 K": [-504, -308, -131, -72]}, "seebeck_coefficient_by_axis_microvolt_per_K": {"a": {"300 K": [-397, -208, -105, -46], "600 K": [-550, -358, -211, -85], "900 K": [-651, -455, -275, -114]}, "c": {"300 K": [-393, -203, -51, -37], "600 K": [-486, -291, -122, -68], "900 K": [-562, -366, -188, -96]}}, "conductivity_over_relaxation_time_1e18_per_ohm_m_s": {"300 K": [0.059, 0.59, 5.2, 41], "600 K": [0.053, 0.52, 4.8, 40], "900 K": [0.047, 0.47, 4.5, 40]}, "conductivity_over_relaxation_time_by_axis_1e18_per_ohm_m_s": {"a": {"300 K": [0.058, 0.57, 5.4, 55], "600 K": [0.056, 0.55, 5.4, 54], "900 K": [0.054, 0.54, 5.4, 53]}, "c": {"300 K": [0.063, 0.62, 4.8, 12], "600 K": [0.048, 0.47, 3.5, 13], "900 K": [0.032, 0.32, 2.6, 13]}}, "fermi_level_above_the_conduction_band_bottom_eV": {"300 K": [-0.05, 0.02, 0.15, 0.35], "600 K": [-0.17, -0.05, 0.11, 0.34], "900 K": [-0.33, -0.15, 0.05, 0.33]}, "conductivity_mass_in_electron_masses": {"300 K": [0.47, 0.48, 0.54, 0.7], "600 K": [0.53, 0.54, 0.59, 0.7], "900 K": [0.6, 0.6, 0.63, 0.71]}, "seebeck_mass_in_electron_masses": {"300 K": [0.47, 0.47, 0.67, 1.5], "600 K": [0.67, 0.69, 0.95, 1.4], "900 K": [0.97, 0.98, 1.1, 1.4]}, "highest_power_factor_over_relaxation_time_1e10_W_per_m_K2_s": {"300 K": 12, "600 K": 31, "900 K": 52}, "doping_at_that_power_factor_per_cm3": {"300 K": 4e+20, "600 K": 6e+20, "900 K": 7e+20}, "seebeck_coefficient_at_that_power_factor_microvolt_per_K": {"300 K": -79, "600 K": -116, "900 K": -137}, "with_a_coefficient_of_at_least_100_microvolt_per_K": {"highest_power_factor_over_relaxation_time_1e10_W_per_m_K2_s": {"300 K": 3.1}, "doping_at_that_power_factor_per_cm3": {"300 K": 6e+19}, "seebeck_coefficient_at_that_power_factor_microvolt_per_K": {"300 K": -100}}, "gap_of_these_bands_eV": 3.06}, "ground_state": {"method": "r²SCAN", "program": "dft", "energy_above_hull_meV_per_atom": 264, "magnetic_order": "none"}, "notes_on_the_results": {"notes": ["The bands are r²SCAN's, corrected by a fit to HSE06's own levels at 47 k-points. Near the edges the fit misses a point that is left out of it by about 6 meV, on average.", "The bands have a gap of 3.06 eV, against a gap of 1.98 eV in r²SCAN with spin–orbit coupling.", "Within 0.3 eV of their bottom, the conduction bands have minima at M (one valley), at M (one valley, 0.19 eV higher) and at M (one valley, 0.21 eV higher). Valleys with a barrier of under 15 meV between them count as one. Where two bands cross, the interpolation can make the crossing look like a valley.", "The sums count the calculated bands' states within 1.2 eV of the band edges, with BoltzTraP2's limit on the Fermi function's argument (fd._FD_XMAX) set to 60. For the second set, our script finds the mean squared velocity at each energy in bins of 0.005 meV, on up to eight randomly shifted k-meshes.", "BoltzTraP2 interpolated the bands from 305 k-points that symmetry leaves distinct, and misses further points near the edges by about 1 meV. The crystal's lattice planes lie up to 8.3 Å apart, so each k-point near a band edge was put on a line of 12 across the zone, at right angles to those planes. As a check, the sums were repeated with lines of half as many, and with a Fourier series that is smoother from one line to the next, each time with other random shifts. That changes the given tables of Seebeck coefficients and conductivities by 5% or less, with a coefficient's size taken as at least 86 μV/K and at most 500.", "The highest power factor is sought among the dopings of 10¹⁷ to 10²¹ per cm³ that give the coefficient the carriers' own sign, and leave the Fermi level within 0.5 eV of the gap. At 300 K its coefficient is under 100 μV/K in size, so the carriers' own conduction of heat would leave a poor thermoelectric."]}, "run_times": {"this_property": ["r²SCAN+SOC single point with band energies, 4 runs (8 atoms, 75 k-points): from 9 s (bands at 19 k-points) to 38 s (bands at 155 k-points) on 16 vCPUs (Intel Xeon), summing to 72 s.", "r²SCAN+SOC single point with band energies (8 atoms, 75 k-points, bands at 10 k-points): 13 s on 4 vCPUs (Intel Xeon).", "Gaussian-process model of a hybrid's correction to the bands, 3 runs: 1 to 2 s each on 4 vCPUs (AMD EPYC), summing to 5 s.", "HSE06+SOC single point with band energies, 2 runs (8 atoms, 32 k-points, light settings): 55 s (bands at 16 k-points) and 1.8 min (bands at 21 k-points) on 16 vCPUs (Intel Xeon).", "r²SCAN+SOC single point with band energies (8 atoms, 75 k-points, bands at 119 k-points): 35 s on 16 vCPUs (Intel Xeon).", "BoltzTraP2, band interpolation and Boltzmann transport, 3 runs (8 atoms, 10 bands): from 20 s (219 irreducible k-points) to 26 s (305 irreducible k-points) on 4 vCPUs (AMD EPYC), summing to 68 s.", "BoltzTraP2, band interpolation and search for valleys (8 atoms, 10 bands, 192 irreducible k-points): 4 s on 4 vCPUs (AMD EPYC).", "Together these used 78 vCPU-minutes."]}}